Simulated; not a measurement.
{"property": "capture of carriers at a defect's level", "host": "diamond", "formula": "C", "space_group": "Fd-3m", "defect": "O on a site of C next to O on a site of C", "symbol": "O_C–O_C", "level": "(+2/+1)", "series": ["Capture at the levels of O_C–O_C in diamond", "Capture at the (+2/+1) level of O_C in diamond, alone and with a neighbouring defect"], "method": "Every value is calculated by DFT, and not measured, in our plane-wave PAW DFT code. Each is under its method's name: the screened hybrid HSE06; DD-r²SCAN, which is r²SCAN with a share of 1/ε∞ = 0.173 of unscreened exact exchange; the middle-range hybrid HISS; or plain r²SCAN, whose gap is too narrow. The cell has 216 sites, on r²SCAN's lattice, with a shifted 2×2×2 k-mesh and smooth cutoffs centred on 510 eV (HSE06 and HISS) and 540 eV (DD-r²SCAN and r²SCAN). Each charge's start came from a search of many sites, shapes and spins in r²SCAN and HSE06, on an earlier build. HSE06 relaxed those starts. To find two states that a downhill path joins, one charge's structure is then given the other charge and relaxed. Each method relaxed both states at those spins, and followed each along the line through the minima, with closed shells kept unpolarised. Lower electronic states were searched for at both minima's structures, and not at the other points. The points take a looser SCF tolerance than the default, which moved a test's energy by under 0.2 meV. Where the carrier leaves its orbital on the defect, the difference of the two curves is extended as a straight line. Levels have Kumagai and Oba's correction (Phys. Rev. B 89, 195205), and count from that method's own band edges. Cross-sections follow Alkauskas, Yan and Van de Walle (Phys. Rev. B 90, 075202), on each method's anharmonic curves. All take HSE06's electron–phonon coupling with the bands within 26 meV of the edge, uncorrected for the cell's charge, and a point charge's Sommerfeld factor at HSE06's harmonic mean mass. That analysis is by our own code. There is no spin–orbit coupling, dispersion term, vibrational entropy or narrowing of the gap by vibrations.", "lab_check": {"result": "This kind missed most of the marks that were set before it was compared with measurements. Only its levels passed. The figures are HSE06's, mostly for Si, Ge and GaN, and no gate oxide or silicon nitride was checked.", "levels": "Passed in HSE06 and DD-r²SCAN, and missed in the other two. 55 of 57 were found, and missed by 0.13 eV on average (10% of the gap), and by up to 0.67. DD-r²SCAN's missed by 0.13, HISS's by 0.18 and r²SCAN's by 0.28. Differences within a host missed by 0.14 eV, which is 90% of their mean size, though those over 0.2 eV had the right sign in 93% of pairs. The only three in oxides (Ga₂O₃ and ZnO) were all about 0.4 eV too shallow (34 to 71% of their depth). HSE06's gaps of GaN and AlN are 8% too narrow, and the other hybrids' 5 to 16% too wide. Oxides' gaps may be further off.", "relaxation_energies": "Missed. 20 were too large by 0.17 eV on average (53% of the measured mean), as an offset and not a factor, and the other hybrids' were larger still. In GaN about 0.07 eV of that comes from how the measured ones are defined. Changes within a host were good to 28%, and those over 0.1 eV had the right sign in 96% of pairs. Ten phonon energies were 37% too low, largely as they leave out the ions beyond the cell.", "light": "Missed. All 16 energies were too low, by 0.45 eV on average (17%; DD-r²SCAN's missed by 12% and HISS's by 11%) and by up to 1.3 in ZnO, though changes over 0.2 eV within a host all had the right sign. Ten widths in GaN were within 11% on average, but their order was unreliable.", "cross_sections": "Missed badly. 30 of 44 got a value. The 16 that release under three times their relaxation energy were off by a median factor of 10, and by up to 10⁵. The other 14 were off by a median factor of about 6,000, and by up to 10¹⁰ or more, nearly all too low, as were all 7 at attractive centres.", "barriers": "Missed. The cross-sections' own had a value for only 11, which missed by 0.02 eV on average, or as much as their size. Of the 16 classical barriers on the curves, 8 were under 0.1 eV, and the rest were 0.12 to 2.3 eV. So a high barrier or a small cross-section here doesn't show that the real capture is slow."}, "known_error": "A random sample, of 69 levels of 25 defects, was repeated in HSE06 in a cell about twice as large, at one k-point. In gaps over 2 eV the levels moved by 0.3% of the gap on average, the relaxation energies by 1.5% of their mean and the barriers by 5% of theirs. In narrower gaps those were 1.3%, 7% and 27%, the last mostly in a few cases. Cross-sections typically moved under twofold, but at worst by over 10⁵ (in Ge). By the later, fuller set of those repeats, about one in nine distances between the minima, and one in seven Huang–Rhys factors, moved by 10% or more. Searching 26 crossings in all coordinates changed their barriers by about 20% of their mean, and lowered 5 by over 0.1 eV. In a small cell, VASP's HSE06 repeated 172 sums of the two relaxation energies to 0.3% of their mean in the wider gaps, and to 0.5% in the narrower. In one more it ended in another electronic state, and was 55% higher. A barrier that rests on an extended curve is rough. Searching 61 defects again, with three times the random moves, found a lower state at 7 of their 183 stable charges (4%).", "definitions": "Q is the mass-weighted distance along the straight line from the higher charge's minimum (x = 0) to the lower's (x = 1). A charge's relaxation energy is its energy at the other's structure above its own minimum. Its phonon energy is from the cell's curvature along Q about that minimum, and its Huang–Rhys factor counts the phonons in its relaxation. A barrier on the curves is the least classical energy at which the two states meet, with the carrier at its band's edge. Tunnelling or a crossing off the line can make a real activation energy far lower, and a repulsive centre's field adds to it. Marcus's is (released − λ)²/4λ, for the mean relaxation energy λ, where the two are within twofold. A capture is inverted if it releases more than the final charge's relaxation energy. Light's energies are vertical ones, between the level and that band's edge. They're given where they lie in the gap and both charges keep the carrier on the defect, and don't show that it glows. A width is at half height, for a Gaussian. It takes one vibration along the line for all those in the cell, and so is narrower than they would give wherever soft and stiff ones both take part. A cross-section is for direct capture by many phonons alone, into one final structure, and is the coefficient over √(3kT/m), with the density-of-states mass. It leaves out capture through excited or hydrogen-like states, other vibrations, Auger capture and light, so a real one can be far larger. The carrier is taken to be in its band, though many oxides trap holes by themselves. A host's atom between the sites, with an empty site beside it, has sometimes just swung aside by about 1 Å, with its bonds whole. A small v is a vacancy.", "notes_with_values_in_HSE06_unless_they_name_another_method": ["Some of these results are doubtful; see the notes after them."], "band_gap_eV": {"HSE06": 5.3, "DD-r²SCAN": 5.59, "HISS": 6.02, "r²SCAN": 4.36}, "level_above_valence_band_eV": {"HSE06": 1.58, "DD-r²SCAN": 1.56, "HISS": 1.85, "r²SCAN": 1.0}, "distance_between_the_minima_u½Å": {"HSE06": 1.61, "DD-r²SCAN": 1.61, "HISS": 1.67, "r²SCAN": 1.55}, "longest_move_of_an_atom_Å": {"HSE06": 0.29, "DD-r²SCAN": 0.3, "HISS": 0.31, "r²SCAN": 0.28}, "states": [{"charge": 2, "net_spin_μB": 0, "structure_in_HSE06": "One O lies 0.30 Å from a 4-fold site of C, with 3 C at 1.52 Å. One O lies 0.30 Å from a 4-fold site of C, with 3 C at 1.52 Å. Those two atoms are 2.14 Å apart.", "relaxation_energy_eV": {"HSE06": 0.99, "DD-r²SCAN": 0.99, "HISS": 1.12, "r²SCAN": 0.86}, "phonon_energy_meV": {"HSE06": 84, "DD-r²SCAN": 83, "HISS": 88, "r²SCAN": 78}, "Huang_Rhys_factor": {"HSE06": 12.0, "DD-r²SCAN": 12.0, "HISS": 13.0, "r²SCAN": 11.0}}, {"charge": 1, "net_spin_μB": 1, "structure_in_HSE06": "One O lies 0.32 Å from a 4-fold site of C, with 3 C at 1.50 to 1.53 Å. One O lies 0.36 Å from a 4-fold site of C, with 2 C at 1.40 Å. Those two atoms are 2.11 Å apart.", "relaxation_energy_eV": {"HSE06": 1.04, "DD-r²SCAN": 1.14, "HISS": 1.53, "r²SCAN": 0.81}, "phonon_energy_meV": {"HSE06": 77, "DD-r²SCAN": 78, "HISS": 80, "r²SCAN": 76}, "Huang_Rhys_factor": {"HSE06": 13.0, "DD-r²SCAN": 15.0, "HISS": 19.0, "r²SCAN": 11.0}}], "electron_capture": {"reaction": "O_C–O_C(+2) + e⁻ → O_C–O_C(+1)", "centre": "attractive", "energy_released_eV": {"HSE06": 3.71, "DD-r²SCAN": 4.02, "HISS": 4.17, "r²SCAN": 3.36}, "barrier_on_the_curves_eV": {"HSE06": "not found, as the level stops moving", "DD-r²SCAN": "not found, as the level stops moving", "HISS": "not found, as the level stops moving", "r²SCAN": "not found, as the level stops moving"}, "Marcus's_barrier_eV": {"HSE06": 1.79, "DD-r²SCAN": 2.06, "HISS": 1.54, "r²SCAN": 1.92}, "emitted_light_eV": {"HSE06": 2.67, "DD-r²SCAN": 2.88, "HISS": 2.64, "r²SCAN": 2.56}, "absorbed_light_that_frees_the_carrier_eV": {"HSE06": 4.71, "DD-r²SCAN": 5.01, "HISS": 5.29, "r²SCAN": 4.22}, "no_cross_section": "The curves give none."}, "hole_capture": {"reaction": "O_C–O_C(+1) + h⁺ → O_C–O_C(+2)", "centre": "repulsive", "energy_released_eV": {"HSE06": 1.58, "DD-r²SCAN": 1.56, "HISS": 1.85, "r²SCAN": 1.0}, "barrier_on_the_curves_eV": {"r²SCAN": 0.02}, "Marcus's_barrier_eV": {"HSE06": 0.08, "DD-r²SCAN": 0.06, "HISS": 0.05, "r²SCAN": 0.01}, "emitted_light_eV": {"HSE06": 0.59, "DD-r²SCAN": 0.58, "HISS": 0.73, "r²SCAN": 0.13}, "its_width_at_0_K_eV": {"HSE06": 0.38, "DD-r²SCAN": 0.38, "HISS": 0.39}, "absorbed_light_that_frees_the_carrier_eV": {"HSE06": 2.62, "DD-r²SCAN": 2.71, "HISS": 3.38, "r²SCAN": 1.8}, "direct_multiphonon_cross_section_at_300_K_cm²": {"HSE06": 5.3e-20, "DD-r²SCAN": 7.4e-20, "HISS": 2.7e-21, "r²SCAN": 1e-17}, "its_range_among_the_hybrids_in_decades": 1.4, "in_HSE06": {"coupling_eV_per_u½Å": 0.054, "coupling_taken_at": "O_C–O_C(+2)", "Sommerfeld_factor_at_300_K": 0.00097, "coefficient_at_300_K_cm³_per_s": 8e-13, "cross_section_cm²": {"150 K": 5.2e-21, "450 K": 2.1e-19}, "its_activation_energy_near_300_K_eV": 0.09}}, "agreement_between_methods": {"the_level_lies": {"in the gap's lower half": "HSE06, DD-r²SCAN, HISS and r²SCAN"}, "the_electron's_capture_is": {"inverted": "HSE06, DD-r²SCAN, HISS and r²SCAN"}, "the_hole's_capture_is": {"inverted": "HSE06, DD-r²SCAN, HISS and r²SCAN"}, "range_of_λ_among_the_hybrids_as_percent_of_its_mean": 27}, "atoms_in_HSE06": {"orbital_that_takes_the_carrier": "By Löwdin's projections at x = 0.5 and one k-point, which can make like atoms differ, it has 50% on C4 (mostly p) and 16% on O2 (mostly p), and 6% on the half of the atoms that is furthest from the defect.", "bonds_and_near_distances_that_change_most_Å_from_+2_to_+1": ["C4–O2 1.518 → 2.031", "C3–O2 1.518 → 1.399", "C6–O2 1.518 → 1.400", "C8–C4 1.537 → 1.473", "C9–C4 1.537 → 1.473", "C7–C3 1.537 → 1.573"], "columns": "atom | place at x = 0, in Å from the defect's middle | move to x = 1, in Å | moments at x = 0 and 1, in μB", "nearest_atoms": ["O1 | -0.62 0.62 -0.62 | -0.03 0.00 0.00 | 0.00 0.00", "O2 | 0.62 -0.62 0.62 | 0.19 0.16 -0.16 | 0.00 0.11", "C1 | -1.40 -0.43 -1.40 | 0.00 0.00 0.01 | 0.00 0.00", "C2 | -1.40 1.40 0.43 | 0.00 -0.01 0.00 | 0.00 0.00", "C3 | 1.40 -1.40 -0.43 | 0.05 0.06 0.00 | 0.00 0.01", "C4 | -0.43 -1.40 1.40 | -0.18 -0.10 0.10 | 0.00 0.51", "C5 | 0.43 1.40 -1.40 | 0.01 -0.01 0.01 | 0.00 0.00", "C6 | 1.40 0.43 1.40 | 0.05 0.00 -0.06 | 0.00 0.01", "C7 | 0.44 -2.21 -1.31 | 0.01 0.03 0.02 | 0.00 0.00", "C8 | -1.31 -2.21 0.44 | -0.04 -0.02 0.02 | 0.00 0.04", "C9 | -1.31 -0.44 2.21 | -0.04 -0.02 0.02 | 0.00 0.04"]}, "curves_in_HSE06": {"columns": "x | Q in u½Å | the cell's energy in eV above its own minimum, of O_C–O_C(+2) | of O_C–O_C(+1). Brackets mark a point that the curve leaves out, as one charge's electrons are changing their state there or before it, and a dash one that wasn't obtained.", "points": ["-0.73 | -1.18 | 2.678 | 3.432", "-0.59 | -0.95 | 1.463 | 2.330", "-0.43 | -0.69 | 0.637 | 1.601", "-0.31 | -0.50 | 0.286 | 1.301", "0.00 | 0.00 | 0.000 | 1.040", "0.25 | 0.40 | 0.103 | 0.887", "0.50 | 0.80 | 0.332 | 0.465", "0.75 | 1.21 | 0.632 | 0.118", "1.00 | 1.61 | 0.993 | 0.000", "1.27 | 2.04 | 1.469 | 0.132", "1.58 | 2.55 | 2.155 | 0.584", "1.91 | 3.08 | 3.080 | 1.385", "2.28 | 3.66 | 4.336 | 2.586"]}, "host_crystal": {"primitive_cell_Å": ["0.0000 1.7799 -1.7799", "-1.7799 -1.7799 0.0000", "0.0000 1.7799 1.7799"], "supercell_matrix": [[-3, 0, 3], [-3, 0, -3], [-3, -6, -3]], "nearest_image_Å": 10.7, "means_over_directions_in_r²SCAN": {"optical_permittivity": 5.78, "static_permittivity": 5.78}, "masses_of_one_band_and_valley_in_HSE06": {"electron": {"density_of_states": 0.48, "harmonic_mean": 0.37}, "hole": {"density_of_states": 0.61, "harmonic_mean": 0.33}}}, "notes_on_the_results": {"notes_with_values_in_HSE06_unless_they_name_another_method": ["In HSE06, DD-r²SCAN, HISS and r²SCAN the level stops moving along the line before it reaches the conduction band. An excited state, which an extended curve may follow, or other motions could still take it there, so this doesn't show that electrons are captured slowly.", "In HSE06, DD-r²SCAN and r²SCAN the carrier moves to other atoms on the way to the conduction band, and the curves follow it. Its first orbital might still reach the band.", "In HISS the carrier changes its orbital on the defect between the minima. The curves keep to one orbital, so barriers beyond that change are less sure."]}, "run_times": ["HSE06 relaxation and search for lower electronic states in our DFT code, 3 runs (216 atoms): 28 to 36 s each on one H100.", "HSE06 in our DFT code: both charges' relaxations, the points of both curves, and the searches for lower electronic states (216 atoms): 263 s on one H100.", "HSE06 relaxation of the perfect supercell, and band edges in the primitive cell, in our DFT code (216 atoms): 13 s on one H100.", "HSE06 electron–phonon couplings with the band edges in our DFT code (216 atoms): 161 s on one H100.", "DD-r²SCAN in our DFT code: both charges' relaxations, the points of both curves, and the searches for lower electronic states (216 atoms): 319 s on one H100.", "DD-r²SCAN relaxation of the perfect supercell, and band edges in the primitive cell, in our DFT code (216 atoms): 15 s on one H100.", "HISS in our DFT code: both charges' relaxations, the points of both curves, and the searches for lower electronic states (216 atoms): 288 s on one H100.", "HISS relaxation of the perfect supercell, and band edges in the primitive cell, in our DFT code (216 atoms): 24 s on one H100.", "r²SCAN in our DFT code: both charges' relaxations, the points of both curves, and the searches for lower electronic states (216 atoms): 1,754 s on 32 vCPUs (AMD EPYC 9755).", "r²SCAN relaxation of the perfect supercell, and band edges in the primitive cell, in our DFT code (216 atoms): 38 s on 32 vCPUs (Intel Xeon)."]}